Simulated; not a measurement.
{"formula": "RuRhP", "space_group": "Pnma", "property": "Mössbauer parameters", "of": {"nucleus": "99Ru"}, "method": {"name": "r²SCAN", "program": "dft", "known_error": "In our tests its isomer shifts missed 11 measured ones by 0.06 mm/s on average, of a range of 1.9."}, "notes": ["The parameters are for atoms at rest. Velocities are for the γ ray of 89.4 keV. The coupling is eQVzz, for the excited level's tabulated quadrupole moment Q of +231 mb (Stone, IAEA, INDC(NDS)-0833, 2021).", "The isomer shift is against Ru metal, from the density at the nucleus by a straight line that is fitted to the measured shifts of 11 sites. Four of those are complex ions, which we calculated in salts of our own choice. We haven't compared this nucleus's calculated couplings with measured ones."], "values": {"sites": {"Ru": {"isomer_shift_mm_per_s": -0.38, "quadrupole_coupling_mm_per_s": -0.18, "Vzz_1e21_V_per_m2": -2.28, "asymmetry": 0.76, "Vzz_axis": "at 61° to its shortest bond (to P)"}}}, "structure": {"cell": {"a": 6.103, "b": 3.855, "c": 6.769}, "sites": [["Ru", "4c", 0.1443, 0.25, 0.0698], ["Rh", "4c", 0.0429, 0.25, 0.6581], ["P", "4c", 0.2696, 0.25, 0.384]], "relaxed_in": "r²SCAN", "starting_structure": "a calculated one from the Alexandria database"}, "ground_state": {"method": "r²SCAN", "program": "dft", "energy_above_hull_meV_per_atom": 88, "magnetic_order": "none"}, "notes_on_the_results": {"notes": ["By Löwdin's projections, Ru's d orbitals hold 7.45 electrons, and dxy + dx²−y² − (dxz + dyz)/2 − dz² is −0.03, with z along the axis of Vzz. These counts move charge from anions to cations, so they compare only between sites with like neighbours, and to about 0.03 electron. A positive imbalance makes Vzz more positive, but uneven p orbitals, which aren't counted, often outweigh it."]}, "run_times": {"this_property": ["r²SCAN single point with electric field gradients (12 atoms, 1,176 k-points): 19 s on 16 vCPUs (Intel Xeon).", "r²SCAN single point with electric field gradients (12 atoms, 540 k-points): 34 s on 4 vCPUs (Intel Xeon).", "r²SCAN single point (12 atoms, 540 k-points): 55 s on 4 vCPUs (Intel Xeon).", "Together these used 11 vCPU-minutes."]}}